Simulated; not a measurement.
{"formula": "MgFeP", "space_group": "Pnma", "property": "magnetocrystalline anisotropy and orbital moments", "method": {"name": "r²SCAN with spin–orbit coupling, in the projected form, by second variation, summed by tetrahedra, without the spins' canting", "program": "dft", "known_error": "On 20 ferromagnetic metals in our tests, given their measured structures and orders, it had the measured easy direction for 16 and the anisotropy constant within a factor of two for 10, but another order can reverse its sign. r²SCAN has no unique form for spins that can tilt. On 60 random magnets with small cells, in the DFT code but with smearing, older PAW data and coarser k-meshes, the spin–orbit part in its multicollinear form, which we trust less, differed from the projected form's by a median of 21%, and had the other sign for 6."}, "notes": ["These values belong to the calculated collinear order, which may well not be the real one, and another order would have others.", "The anisotropy is for 0 K, and includes the dipolar energy. We haven't tested the orbital moments against measurements.", "The remaining notes are on the crystal's structure and ground state.", "r²SCAN puts the magnetic metals Cr, Fe and Co too low in energy beside many of their compounds, so one that has been made can seem unstable, most of all where that element is among its competing phases.", "r²SCAN can give a metal moments that are too large, or that the real one lacks, and can choose the wrong order."], "caution": "The crystal's structure or ground state is in some doubt; see the notes after the results.", "values": {"anisotropy_constant_MJ_per_m3": 0.3, "anisotropy_energy_meV_per_magnetic_atom": 0.08, "easy_axis": "a", "hard_axis": "c", "direction_is_clear_of_the_k_point_error": true, "orbital_moments_μB": {"spins along a": {"Fe": 0.059}, "spins along b": {"Fe": 0.056}}}, "structure": {"cell": {"a": 6.497, "b": 3.694, "c": 7.144}, "sites": [["Mg", "4c", 0.0343, 0.25, 0.1736], ["Fe", "4c", 0.1172, 0.25, 0.5554], ["P", "4c", 0.2586, 0.25, 0.8693]], "relaxed_in": "r²SCAN", "starting_structure": "a calculated one from the Open Quantum Materials Database"}, "ground_state": {"method": "r²SCAN", "program": "dft", "energy_above_hull_meV_per_atom": 103, "magnetic_order": "antiferromagnetic"}, "notes_on_the_results": {"notes": ["In the calculated order, spins are parallel out to 3.69 Å, and opposed in all of the Fe–Fe pairs at 4.28 Å and in all at 4.38 Å. The real crystal's pattern can be another.", "Spin–orbit coupling is added to the collinear state by second variation. In r²SCAN the spin moments within atomic spheres are Fe ±2.59 μB.", "The easiest direction is a. Spins along b cost 0.080 meV per magnetic atom more, and along c, the hardest, 0.197. The barrier between the first two is K = 0.298 MJ/m³, to within about 0.008 from the k-points and how they are summed.", "In meV per magnetic atom, the energy along b less that along a is made of +0.108 from spin–orbit coupling in second variation with smearing, +0.002 from removing the smearing and −0.030 from the dipolar fields between the atoms (without a sample's shape). Half the change in each element's spin–orbit energy is Mg +0.001, Fe +0.114, P −0.009. That splits what two elements cause together equally between them, and would add up to the first part if second order were exact.", "Orbital moments are means over a site's atoms, projected on orthogonalised (Löwdin) atomic orbitals, in second variation, and positive where parallel to the atom's spin.", "The dipolar part is summed over the spin density of the run without spin–orbit coupling. It leaves out each atom's field on itself, taking an atom to be all the points that lie nearest to it. With touching spheres as the atoms, it would be −0.029 meV per magnetic atom, in place of −0.030.", "In its projected form, r²SCAN sees the spin density only along the direction that is being tested, so a tilt of the spins away from that direction has no exchange field. Symmetry lets the spins cant when they lie along some of these directions. The projected form leaves out the energy of that canting, which can exceed the whole anisotropy, and reverse its sign.", "The finest k-mesh has 2,000 points. The directions' energies are summed on it by tetrahedra, which have no smearing but converge more slowly with the k-mesh. The density, the spin and orbital moments and the elements' shares have a Gaussian smearing of 0.1 eV. The PAW data and the cutoff, of 561 eV, are the defaults of the DFT code.", "The remaining notes are on the crystal's structure and ground state.", "Another structure of this formula, one from OQMD in space group P4/nmm, lies 56 meV per atom below the crystal."]}, "run_times": {"this_property": ["r²SCAN single point (12 atoms, 250 k-points, spin-polarised): 23 s on 8 vCPUs (Intel Xeon).", "NumPy and SciPy, dipolar sum over the spin density: 5 s on 8 vCPUs (Intel Xeon).", "r²SCAN single point with force-theorem magnetic anisotropy, continued from the converged state (12 atoms, 250 k-points, 2,000-point k-mesh for the non-self-consistent bands, spin-polarised): 3.5 min on 8 vCPUs (Intel Xeon).", "Together these used 32 vCPU-minutes."]}}